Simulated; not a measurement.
{"material": "amorphous In₃₈Zn₃₈Al₂₄ oxide", "family": "amorphous oxide semiconductors", "design": {"base": "Zn", "second": "Al", "second_percent": 24, "third": "In", "third_percent": 38, "fourth": null, "fourth_percent": 0}, "nominal_atomic_percent": {"Al": 10.39, "In": 16.45, "O": 56.71, "Zn": 16.45}, "method": "One cell of this glass, which learned potentials quenched from the melt and DFT then relaxed. One cell's values scatter about the glass's. Springs kept the hot anions from pairing. So fast a quench leaves more disorder than a real glass has, and the composition may really crystallise or unmix. VASP then calculated the cells in r²SCAN+rVV10 at one k-point, without spin. A cell counts as relaxed if no force is over 0.15 eV/Å. A learned potential proposes how the ions follow a strain or a field, and directions in which it slides are pinned. That can leave one cell's modulus a fifth too high. The moduli are Voigt's averages, an upper bound. Neighbours are counted within 1.32 times the cation's usual distance to its three nearest anions, and their means are over the cations. The mean bond length averages each kind of bond's median. The formation energy is from the elements' crystals and molecules, whose runs had their own cutoff and k-meshes, with no correction. The electrons' responses are plain r²SCAN's. The spectrum is of independent electrons on a finer mesh, with the empty bands raised by HSE06's shift. Tauc's line is fitted where α is 30,000 to 200,000 per cm, and no gap is given where it ends well below the cells' lowest transitions. The index is at 633 nm, from ε∞ in a finite field, with that spectrum's dispersion.", "check_against_measurements": {"summary": "Against measurements on dense films and bulk glasses of oxides and oxynitrides, this method's mean error, and its root-mean-square error in a change, were: density 1% low and 5% (45 cases); Young's modulus 18% low and 21% (29 cases); index 1% high and 3% (34 cases); dielectric constant κ 3% low and 37% (76 cases); Tauc gap 13% low and 23% (31 cases, and 1 with no value). Over amorphous materials of all sorts, they were 1% high and 2% for 50 bond lengths, and 1% high and 13% for 53 coordination numbers. No formation energy or thermal conductivity was compared.", "properties": {"density": {"bar": "met", "least_change_taken_as_resolved": "12%"}, "Young's modulus": {"bar": "missed, with an error in a change of 21% (23% among films), against a bar of 11% and 64% for predicting no change", "least_change_taken_as_resolved": "26%"}, "refractive index": {"bar": "missed, with an error in a change of 4.1% among films, against a bar of 3.5% and 19% for predicting no change", "least_change_taken_as_resolved": "7%"}, "dielectric constant κ": {"bar": "missed, with an error in a change of 37% (45% among films), against a bar of 15% and 90% for predicting no change", "least_change_taken_as_resolved": "57%"}, "mean bond length": {"bar": "missed, with an error in a change of 2.7% among films, against a bar of 2% and 22% for predicting no change", "least_change_taken_as_resolved": "4%"}, "mean coordination number": {"bar": "missed, with an error in a change of 13% (15% among films), against a bar of 10% and 69% for predicting no change", "least_change_taken_as_resolved": "17%"}}}, "atoms_in_the_cell": {"Al": 10, "In": 16, "O": 55, "Zn": 16}, "density_g_per_cm3": 5.618, "youngs_modulus_gpa": 120.32, "mean_coordination": 4.857, "mean_bond_length_angstrom": 2.025, "formation_energy_ev_per_atom": -2.073, "bulk_modulus_gpa": 117.443, "shear_modulus_gpa": 45.258, "failures": [], "structure_from_the_learned_potential": {"cubic_cell_side_angstrom": 10.626, "positions_angstrom": {"Al": [[2.734, 3.656, 7.598], [0.865, 5.295, 5.88], [7.496, 1.193, 9.929], [0.508, 4.017, 3.027], [1.644, 9.68, 0.348], [10.576, 10.02, 5.798], [8.939, 1.733, 3.717], [2.168, 6.947, 9.847], [7.297, 5.068, 7.596], [6.725, 10.285, 5.04]], "In": [[4.623, 8.351, 4.465], [0.773, 2.159, 5.57], [10.525, 6.684, 1.173], [8.491, 3.986, 1.058], [8.39, 4.693, 4.465], [5.412, 5.693, 0.111], [8.892, 7.519, 5.744], [3.296, 2.535, 2.762], [6.98, 7.259, 2.398], [4.467, 6.684, 7.671], [8.225, 2.139, 6.75], [5.017, 9.146, 10.284], [4.723, 2.21, 10.615], [10.289, 4.541, 9.007], [10.016, 10.148, 8.65], [0.233, 1.511, 0.844]], "O": [[2.841, 9.023, 3.669], [2.402, 1.885, 0.92], [10.17, 3.251, 10.622], [1.743, 9.981, 6.114], [8.526, 3.86, 8.067], [10.441, 0.558, 4.429], [4.379, 0.603, 9.252], [5.141, 6.902, 5.757], [8.933, 8.135, 1.704], [6.57, 10.542, 0.27], [1.186, 4.056, 4.673], [1.797, 6.734, 5.611], [7.537, 1.182, 4.937], [5.081, 10.406, 5.828], [9.806, 5.676, 5.73], [3.835, 4.754, 6.901], [10.301, 8.733, 7.085], [2.038, 4.211, 2.211], [6.832, 5.219, 1.605], [1.074, 4.364, 7.413], [1.184, 0.131, 9.637], [8.441, 0.436, 2.507], [7.698, 9.243, 6.038], [9.158, 0.641, 10.302], [1.276, 5.471, 10.169], [10.283, 8.656, 4.488], [6.932, 2.697, 10.608], [4.489, 4.118, 3.721], [5.347, 8.687, 8.28], [6.253, 9.425, 3.521], [1.677, 6.885, 2.336], [9.136, 5.76, 10.388], [5.938, 5.483, 8.724], [6.865, 4.333, 6.032], [6.462, 7.633, 0.31], [2.616, 7.385, 8.243], [4.732, 7.012, 2.749], [3.334, 9.589, 0.763], [7.943, 6.724, 7.592], [5.167, 1.772, 2.098], [7.146, 1.007, 8.189], [0.993, 8.119, 10.479], [4.316, 4.107, 0.852], [10.408, 2.444, 2.692], [2.475, 1.424, 4.254], [3.052, 3.112, 9.228], [3.758, 6.995, 10.607], [7.684, 6.64, 4.205], [8.438, 8.911, 9.268], [0.673, 10.208, 1.745], [10.052, 0.837, 6.985], [9.412, 2.904, 5.163], [7.857, 3.169, 3.012], [2.464, 2.003, 6.922], [9.858, 5.137, 2.54]], "Zn": [[5.456, 0.081, 7.731], [5.99, 3.6, 2.568], [2.301, 3.923, 0.252], [1.33, 7.697, 4.043], [8.305, 9.54, 0.509], [7.197, 8.612, 7.758], [7.99, 7.064, 9.655], [3.271, 0.486, 5.784], [3.25, 8.004, 1.868], [1.608, 8.198, 6.889], [3.424, 5.498, 2.735], [9.625, 9.581, 2.908], [1.628, 10.544, 3.424], [5.063, 4.882, 5.396], [2.545, 1.2, 8.818], [6.507, 0.402, 2.26]]}}, "structure_relaxed_by_dft": {"cubic_cell_side_angstrom": 10.603, "positions_angstrom": {"Al": [[2.743, 3.637, 7.588], [0.89, 5.277, 5.866], [7.477, 1.212, 9.897], [0.506, 4.001, 3.021], [1.628, 9.656, 0.337], [10.545, 9.998, 5.786], [8.916, 1.721, 3.699], [2.16, 6.932, 9.822], [7.286, 5.048, 7.594], [6.715, 10.25, 5.017]], "In": [[4.597, 8.323, 4.476], [0.772, 2.143, 5.565], [10.493, 6.676, 1.182], [8.47, 3.982, 1.06], [8.386, 4.687, 4.443], [5.408, 5.686, 0.131], [8.883, 7.493, 5.746], [3.282, 2.536, 2.752], [6.952, 7.268, 2.416], [4.46, 6.663, 7.667], [8.189, 2.158, 6.719], [5.009, 9.147, 10.252], [4.713, 2.21, 10.586], [10.268, 4.546, 8.983], [9.975, 10.129, 8.628], [0.226, 1.509, 0.832]], "O": [[2.836, 9.011, 3.66], [2.387, 1.866, 0.913], [10.146, 3.25, 10.591], [1.731, 9.968, 6.096], [8.518, 3.846, 8.059], [10.408, 0.55, 4.409], [4.363, 0.593, 9.229], [5.148, 6.881, 5.756], [8.908, 8.112, 1.704], [6.548, 10.545, 0.256], [1.195, 4.035, 4.661], [1.834, 6.71, 5.591], [7.513, 1.176, 4.913], [5.071, 10.363, 5.802], [9.808, 5.659, 5.723], [3.845, 4.737, 6.896], [10.279, 8.709, 7.077], [2.023, 4.203, 2.197], [6.829, 5.228, 1.62], [1.085, 4.339, 7.395], [1.163, 0.131, 9.608], [8.42, 0.423, 2.486], [7.688, 9.219, 6.022], [9.132, 0.658, 10.276], [1.277, 5.452, 10.126], [10.26, 8.627, 4.488], [6.906, 2.719, 10.571], [4.471, 4.103, 3.725], [5.327, 8.661, 8.255], [6.241, 9.385, 3.501], [1.674, 6.871, 2.325], [9.119, 5.751, 10.376], [5.934, 5.466, 8.721], [6.869, 4.294, 6.03], [6.435, 7.644, 0.329], [2.615, 7.388, 8.225], [4.712, 6.989, 2.757], [3.316, 9.56, 0.746], [7.936, 6.701, 7.586], [5.141, 1.765, 2.087], [7.124, 1.019, 8.159], [0.974, 8.095, 10.448], [4.308, 4.102, 0.871], [10.379, 2.434, 2.679], [2.461, 1.424, 4.242], [3.077, 3.099, 9.214], [3.749, 6.966, 10.576], [7.673, 6.626, 4.21], [8.405, 8.903, 9.254], [0.657, 10.175, 1.733], [10.015, 0.837, 6.962], [9.394, 2.897, 5.136], [7.835, 3.152, 2.995], [2.465, 1.989, 6.911], [9.835, 5.128, 2.549]], "Zn": [[5.441, 0.087, 7.704], [5.97, 3.605, 2.561], [2.292, 3.913, 0.246], [1.329, 7.682, 4.032], [8.284, 9.535, 0.524], [7.173, 8.583, 7.742], [7.969, 7.06, 9.661], [3.274, 0.482, 5.754], [3.251, 7.99, 1.858], [1.61, 8.183, 6.866], [3.4, 5.486, 2.737], [9.604, 9.553, 2.913], [1.619, 10.526, 3.401], [5.067, 4.866, 5.383], [2.532, 1.183, 8.792], [6.48, 0.409, 2.251]]}}, "run_times": ["melt and quench on the learned potential PET-MAD-S 1.6 (with VASP's single points, to correct its pressure), 6 runs (97 atoms): 1,860 to 4,820 s each on 16 vCPUs (AMD EPYC, Intel Xeon).", "r²SCAN+rVV10 relaxation in VASP, 6 runs (97 atoms): 538 to 4,105 s each on 16 vCPUs (AMD EPYC, Intel Xeon).", "r²SCAN response to a field in VASP, 4 runs (97 atoms): 1,600 to 3,617 s each on 16 vCPUs (AMD EPYC).", "r²SCAN+rVV10 force constants in VASP, 4 runs (97 atoms): 1,383 to 2,520 s each on 16 vCPUs (AMD EPYC, Intel Xeon).", "r²SCAN+rVV10 elastic constants in VASP, 6 runs (97 atoms): 2,145 to 2,521 s each on 16 vCPUs (AMD EPYC, Intel Xeon).", "HSE06 levels in VASP, 4 runs (97 atoms): 160 to 279 s each on 16 vCPUs (AMD EPYC, Intel Xeon).", "r²SCAN optical spectrum in VASP, 4 runs (97 atoms): 869 to 2,097 s each on 16 vCPUs (AMD EPYC, Intel Xeon)."]}